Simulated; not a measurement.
{"formula": "CaLa2Se4", "space_group": "Cmcm", "property": "electric field gradients and quadrupole couplings", "method": {"name": "r²SCAN+rVV10", "program": "dft", "known_error": "In our tests on 74 crystals, 83 quadrupole couplings of various elements lay typically 10% from the measured ones, and within 25% four times in five, though small ones can be far off."}, "notes": ["The gradients are for atoms at rest. Vzz is the tensor's principal value of largest size. A coupling is the size of eQVzz/h, for the isotope's tabulated quadrupole moment Q (Stone, IAEA, INDC(NDS)-0833, 2021). A site's number counts its element's sites in the structure's order.", "The remaining notes are on the crystal's structure and ground state.", "The gap in r²SCAN+rVV10 is typically 20 to 30% too narrow, by our tests."], "caution": "The crystal's structure or ground state is in some doubt; see the notes after the results.", "structure": {"cell": {"a": 4.211, "b": 14.071, "c": 14.222}, "sites": [["Ca", "4c", 0, 0.1158, 0.25], ["La", "8f", 0, 0.3663, 0.0742], ["Se", "4a", 0, 0, 0], ["Se", "4c", 0, 0.4736, 0.25], ["Se", "8f", 0, 0.2759, 0.6218]], "relaxed_in": "r²SCAN+rVV10", "starting_structure": "a calculated one from the Alexandria database"}, "values": {"sites": {"Ca": {"Vzz_1e21_V_per_m2": 2.6, "asymmetry": 0.6, "isotope": "43Ca", "quadrupole_coupling_size_MHz": 2.57, "highest_NQR_line_MHz": 0.529}, "La": {"Vzz_1e21_V_per_m2": -3.82, "asymmetry": 0.34, "Vzz_axis": "at 17° to its shortest bond (to Se)", "isotope": "139La", "quadrupole_coupling_size_MHz": 19.0, "highest_NQR_line_MHz": 4.03}, "Se1": {"Vzz_1e21_V_per_m2": -0.79, "asymmetry": 0.2}, "Se2": {"Vzz_1e21_V_per_m2": -2.86, "asymmetry": 0.45}, "Se3": {"Vzz_1e21_V_per_m2": -3.6, "asymmetry": 0.14}}}, "ground_state": {"method": "r²SCAN+rVV10", "program": "dft", "energy_above_hull_meV_per_atom": 113, "magnetic_order": "none"}, "notes_on_the_results": {"notes": ["The remaining notes are on the crystal's structure and ground state.", "Another structure of this formula, one built by analogy with a form of SrLa₂Se₄, in space group I-42d, lies 108 meV per atom below the crystal."]}, "run_times": {"this_property": ["r²SCAN+rVV10 single point with electric field gradients (14 atoms, 96 k-points): 41 s on 4 vCPUs (Intel Xeon)."]}}